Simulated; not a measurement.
{"formula": "K3NaTh2Te6", "space_group": "C2/m", "property": "electric field gradients and quadrupole couplings", "method": {"name": "r²SCAN+rVV10", "program": "dft", "known_error": "In our tests on 74 crystals, 83 quadrupole couplings of various elements lay typically 10% from the measured ones, and within 25% four times in five, though small ones can be far off."}, "notes": ["The gradients are for atoms at rest. Vzz is the tensor's principal value of largest size. A coupling is the size of eQVzz/h, for the isotope's tabulated quadrupole moment Q (Stone, IAEA, INDC(NDS)-0833, 2021). A site's number counts its element's sites in the structure's order.", "Spin–orbit coupling is left out, which can move the gradients at and beside Th and Te. In our tests it moved some heavy elements' by next to nothing, and Bi's in Bi₂Se₃ by over half.", "We haven't compared a gradient at Th with measurement, so the known error doesn't cover it.", "The remaining notes are on the crystal's structure and ground state.", "The gap in r²SCAN+rVV10 is typically 20 to 30% too narrow, by our tests."], "caution": "Some of these results are doubtful; see the notes after them.", "values": {"sites": {"K1": {"Vzz_1e21_V_per_m2": 1.78, "asymmetry": 0.5, "isotope": "39K", "quadrupole_coupling_size_MHz": 2.6, "highest_NQR_line_MHz": 1.35}, "K2": {"Vzz_1e21_V_per_m2": -1.15, "asymmetry": 0.54, "isotope": "39K", "quadrupole_coupling_size_MHz": 1.67, "highest_NQR_line_MHz": 0.876}, "Na": {"Vzz_1e21_V_per_m2": 0.48, "asymmetry": 0.1, "Vzz_axis": "along a", "isotope": "23Na", "quadrupole_coupling_size_MHz": 1.21, "highest_NQR_line_MHz": 0.605}, "Th": {"Vzz_1e21_V_per_m2": 7.65, "asymmetry": 0.99, "isotope": "229Th", "quadrupole_coupling_size_MHz": 575, "highest_NQR_line_MHz": 152}, "Te1": {"Vzz_1e21_V_per_m2": -3.21, "asymmetry": 0.29}, "Te2": {"Vzz_1e21_V_per_m2": -1.54, "asymmetry": 0.96}, "Te3": {"Vzz_1e21_V_per_m2": -5.03, "asymmetry": 0.8}}}, "structure": {"cell": {"a": 20.973, "b": 4.61, "c": 9.677, "beta": 107}, "sites": [["K", "2a", 0, 0, 0], ["K", "4i", 0.3416, 0, 0.6711], ["Na", "2c", 0, 0, 0.5], ["Th", "4i", 0.34, 0, 0.1789], ["Te", "4i", 0.1689, 0, 0.6094], ["Te", "4i", 0.1768, 0, 0.0599], ["Te", "4i", 0.488, 0, 0.2569]], "relaxed_in": "r²SCAN+rVV10", "starting_structure": "a calculated one from the Alexandria database"}, "ground_state": {"method": "r²SCAN+rVV10", "program": "dft", "energy_above_hull_meV_per_atom": 30, "magnetic_order": "none"}, "notes_on_the_results": {"notes": ["Where the asymmetry is near 1, Vzz's sign and axis say little."]}, "run_times": {"this_property": ["r²SCAN+rVV10 single point with electric field gradients (12 atoms, 96 k-points): 14 s on 16 vCPUs (Intel Xeon)."]}}